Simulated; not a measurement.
{"material": "amorphous B₅₀Si₅₀ oxynitride with 15% N", "nominal_atomic_percent": {"B": 19.03, "N": 9.29, "O": 52.65, "Si": 19.03}, "how_its_cells_were_made": "The learned potential PET-MAD-S 1.6 cooled 6 melts of about 100 atoms (starting temperature 3800 to 4500 K) at 100 to 120 K/ps, with its pressure corrected to DFT's, to 45% of their starting temperature, and then to 300 K in a few ps. VASP, in r²SCAN+rVV10 without spin, then relaxed each glass's atoms and volume at 0 K. Springs kept the hot anions from pairing. So fast a quench leaves more disorder than a real glass has, and the composition may really crystallise or unmix.", "caution": "Some of these results are doubtful; see the notes after them.", "cell": "Number 2 of 6. One cell's values scatter about the glass's.", "atoms_in_the_cell": {"B": 19, "N": 9, "O": 53, "Si": 19}, "structure": {"method": "A learned potential's quench, last relaxed in r²SCAN+rVV10 by our DFT code.", "cubic_cell_side_angstrom": 10.876, "positions_angstrom": {"B": [[8.26, 9.67, 5.14], [9.33, 0.86, 4.92], [8.69, 4.15, 1.95], [2.74, 0.93, 1.1], [4.97, 8.39, 9.72], [1.72, 8.88, 4.87], [4.61, 6.95, 6.9], [5.27, 3.79, 0.85], [2.55, 5.58, 3.87], [4.74, 4.36, 3.22], [0.32, 8.5, 6.86], [2.38, 0.54, 9.54], [0.03, 5.72, 3.94], [0.43, 8.76, 0.83], [6.59, 2.49, 9.86], [0.98, 2.05, 2.38], [3.78, 10.38, 4.62], [10.41, 9.8, 4.16], [2.71, 7.89, 0.11]], "N": [[9.44, 4.08, 7.61], [3.54, 5.13, 2.9], [8.67, 7.52, 10.18], [6.33, 1.05, 10.0], [10.57, 4.69, 4.97], [7.66, 7.78, 2.09], [3.46, 6.93, 7.48], [1.31, 7.98, 5.95], [10.12, 8.86, 1.29]], "O": [[1.28, 5.89, 3.43], [3.69, 8.37, 10.22], [4.53, 2.87, 6.65], [5.25, 4.37, 4.48], [6.21, 3.31, 0.01], [5.78, 6.98, 6.33], [7.69, 6.53, 4.54], [1.63, 8.76, 0.3], [1.02, 5.66, 7.14], [9.94, 6.4, 3.25], [8.35, 0.11, 5.49], [9.48, 2.18, 5.2], [7.33, 5.56, 8.63], [5.81, 7.31, 9.69], [7.92, 8.07, 7.95], [0.72, 2.69, 3.56], [9.34, 9.02, 4.56], [6.93, 4.15, 6.46], [0.73, 3.12, 7.21], [3.03, 9.23, 4.64], [10.54, 7.77, 7.83], [9.92, 1.19, 7.79], [5.43, 3.69, 2.23], [8.67, 1.33, 0.37], [4.2, 4.49, 0.35], [4.01, 0.45, 1.13], [7.71, 9.77, 0.27], [0.07, 9.86, 6.78], [4.67, 10.66, 3.63], [2.02, 0.88, 10.82], [6.53, 0.59, 1.84], [9.1, 3.39, 3.01], [10.54, 2.66, 9.77], [0.08, 2.02, 1.37], [10.22, 0.28, 4.03], [7.3, 2.95, 8.79], [5.45, 9.53, 9.2], [7.89, 5.21, 2.18], [0.81, 9.35, 3.98], [5.3, 9.16, 1.59], [2.21, 1.47, 2.24], [1.36, 0.18, 8.69], [2.65, 6.69, 0.74], [5.51, 7.69, 3.77], [7.09, 9.02, 5.36], [3.73, 0.38, 5.67], [9.11, 3.86, 0.69], [5.2, 6.61, 1.42], [2.85, 5.78, 5.18], [3.66, 0.62, 9.11], [9.84, 9.84, 9.14], [5.63, 0.54, 7.45], [6.06, 1.87, 5.15]], "Si": [[10.76, 10.75, 8.14], [10.19, 3.22, 4.18], [7.76, 4.22, 7.86], [7.33, 7.07, 9.15], [5.13, 10.69, 2.1], [3.83, 5.75, 1.32], [9.83, 2.44, 0.33], [5.76, 3.41, 5.66], [6.54, 7.56, 5.01], [5.94, 7.81, 2.2], [2.18, 6.56, 6.47], [10.34, 2.71, 8.17], [7.32, 0.45, 0.4], [5.24, 0.23, 8.98], [0.0, 4.51, 6.66], [8.57, 8.48, 0.76], [4.93, 1.31, 6.24], [8.34, 6.5, 3.05], [9.33, 8.34, 8.78]]}}, "density": {"method": "The volume that VASP's r²SCAN+rVV10 gave after the learned potential's quench.", "known_error": "It was 4% from the measured density (root mean square) in 45 oxide glasses and dense films.", "g_per_cm3": 2.21}, "thermal_conductivity": {"method": "Calculated by the harmonic theory of Allen and Feldman, in r²SCAN+rVV10 without spin, by our plane-wave PAW DFT code. That relaxed the cell's atoms again at its volume, to 0.003 eV/Å, and found its force constants by perturbation theory, at 500 eV and Γ. They were interpolated to 4×4×4 wavevectors, with the long-ranged forces of the Born charges. A mode's diffusivity sums its couplings to the others by the heat flux, and we gave that sum's delta function a Gaussian's standard deviation of 1.9 meV, which is four spacings of the lower half of the modes. The modes have Bose–Einstein statistics, and the structure is frozen at every temperature. Anharmonicity, the long free paths of sound waves, any electrons' heat and a film's interfaces are left out.", "known_error": "It usually reads low, and it failed its check on films. For about 55 bulk oxide glasses at room temperature, it gave a median 0.8 of the measured value, and 0.65 to 1.1 for eight in ten. About a quarter of those were measured as diffusivities, which we multiplied by our own heat capacities. For 19 oxide and nitride films the median was 0.8 too, but that range was 0.5 to 1.6, and it predicted the changes between one laboratory's films no better than assuming none. In–Zn and In–Ga–Zn oxides read 0.45 to 0.75, and no oxide of Hf or Zr could be checked. Other temperatures are nearly unchecked, and the cold values can be much lower still, as Si₃N₄'s was at 100 K.", "at_300_k_w_per_m_k": 0.778, "along_x_y_and_z_at_300_k_w_per_m_k": [0.852, 0.765, 0.716], "by_temperature_w_per_m_k": {"100 K": 0.363, "150 K": 0.513, "200 K": 0.625, "250 K": 0.71, "300 K": 0.778, "400 K": 0.876, "500 K": 0.942, "600 K": 0.988}}, "dielectric_response": {"method": "Perturbation theory in r²SCAN+rVV10 by our DFT code, on a shifted 2×2×2 mesh, with the ions' part from the harmonic modes at Γ. One soft mode can dominate that part in a cell.", "known_error": "These weren't themselves checked against measurements. In 356 oxide cells both constants were a median 2% above those of a method in VASP, whose static constant erred by about 25% against measured oxides. That one was 1.6 to 1.8 times too high for five of nine films with much La or Zr, and only 0.4 to 0.6 of the four highest measured constants, those of Nb₂O₅, SrTa₂O₆, LaLuO₃ and a bismuth borate.", "electronic_dielectric_constant": 2.4, "static_dielectric_constant": 4.05, "mean_born_charges_e": {"B": 2.22, "N": -1.91, "O": -1.62, "Si": 3.21}}, "notes_on_the_results": {"caution": ["In this cell, as last relaxed in r²SCAN+rVV10 by our DFT code, boron has only two neighbours within 2 Å at 2 of 19 sites. The learned potential's fast quench often leaves such atoms, which a real glass needn't have. In r²SCAN+rVV10, cells with them typically have a harmonic mode at 1,800 to 2,100 cm⁻¹, which cells without them lack."]}, "run_times": ["r²SCAN+rVV10 relaxation, perturbation theory with a field and Allen–Feldman sums in our DFT code (100 atoms): 352 s on 16 vCPUs (AMD EPYC)."]}